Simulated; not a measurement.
{"material": "amorphous Si₁₁Te₈₉", "family": "selector and phase-change alloys", "design": {"base": "Te", "second": "Si", "second_percent": 11, "third": null, "third_percent": 0, "fourth": null, "fourth_percent": 0}, "nominal_atomic_percent": {"Si": 11.0, "Te": 89.0}, "method": "One cell of this glass, which learned potentials quenched from the melt and DFT then relaxed. One cell's values scatter about the glass's. The melts were cooled under a load, which was chosen to bring six trial glasses near their measured densities. So fast a quench leaves more disorder than a real glass has, and the composition may really crystallise or unmix. VASP then calculated the cells in r²SCAN+rVV10 at one k-point, without spin. A cell counts as relaxed if no force is over 0.15 eV/Å. A learned potential proposes how the ions follow a strain or a field, and directions in which it slides are pinned. That can leave one cell's modulus a fifth too high. The moduli are Voigt's averages, an upper bound. Neighbours are counted within 0.4 Å of the sum of their covalent radii but not across four-membered rings, and their means are over the atoms. The mean bond length averages each kind of bond's median. The formation energy is from the elements' crystals and molecules, whose runs had their own cutoff and k-meshes, with no correction. The electrons' responses are plain r²SCAN's. The spectrum is of independent electrons on a finer mesh, with the empty bands raised by HSE06's shift. Tauc's line is fitted where α is 100,000 to 400,000 per cm. The index is at 1550 nm, from that spectrum alone. The index leaves out the defects' absorption, below the Tauc gap or under 0.25 eV in r²SCAN. A nearly gapless cell's index can be a fifth from the others'.", "check_against_measurements": {"summary": "Against measurements on chalcogenide films and glasses, this method's mean error, and its root-mean-square error in a change, were: density 3% low and 4% (32 cases, and 1 with no value); Young's modulus 14% low and 20% (32 cases); index 7% high and 11% (18 cases); dielectric constant κ 4% high and 24% (8 cases, and 2 with no value); Tauc gap 22% low and 29% (27 cases). Over amorphous materials of all sorts, they were 1% high and 2% for 50 bond lengths, and 1% high and 13% for 53 coordination numbers. Between like materials the Tauc gap did no better than predicting no change. There were too few cases to judge dielectric constant κ. No formation energy or thermal conductivity was compared.", "properties": {"density": {"bar": "met", "least_change_taken_as_resolved": "10%"}, "Young's modulus": {"bar": "missed, with an error in a change of 20%, against a bar of 13% and 44% for predicting no change", "least_change_taken_as_resolved": "22%"}, "refractive index": {"bar": "missed, with an error in a change of 11%, against a bar of 3.5% and 22% for predicting no change", "least_change_taken_as_resolved": "13%"}, "mean bond length": {"bar": "missed, with an error in a change of 2.7% among films, against a bar of 2% and 22% for predicting no change", "least_change_taken_as_resolved": "4%"}, "mean coordination number": {"bar": "missed, with an error in a change of 13% (15% among films), against a bar of 10% and 69% for predicting no change", "least_change_taken_as_resolved": "17%"}}, "failed": {"Tauc gap, between like materials": "an error in a change of 29%, against a bar of 9% and 24% for predicting no change"}}, "atoms_in_the_cell": {"Si": 11, "Te": 89}, "density_g_per_cm3": 5.327, "youngs_modulus_gpa": 18.483, "mean_coordination": 2.36, "mean_bond_length_angstrom": 2.737, "formation_energy_ev_per_atom": 0.095, "refractive_index": 4.349, "tauc_gap_ev": 0.587, "bulk_modulus_gpa": 14.894, "shear_modulus_gpa": 7.146, "hse06_gap_between_levels_at_gamma_ev": 0.351, "failures": ["It gave no response to a field. Its gap in r²SCAN is under 0.25 eV, which is too narrow for a finite field."], "structure_from_the_learned_potential": {"cubic_cell_side_angstrom": 15.15, "positions_angstrom": {"Si": [[9.758, 8.863, 13.151], [9.981, 0.484, 12.01], [7.749, 9.396, 14.195], [13.327, 8.788, 4.651], [10.448, 6.848, 14.258], [13.186, 9.015, 13.442], [2.653, 0.939, 0.909], [9.243, 5.589, 0.692], [10.494, 8.0, 6.752], [2.229, 12.588, 0.958], [13.463, 10.159, 6.564]], "Te": [[8.937, 9.336, 1.292], [13.411, 3.035, 8.541], [2.495, 13.44, 11.996], [2.678, 9.972, 4.217], [6.697, 12.591, 2.62], [7.822, 14.63, 12.728], [7.462, 11.239, 10.191], [11.175, 13.778, 10.753], [6.485, 7.27, 13.736], [7.961, 13.921, 9.845], [9.298, 4.366, 4.109], [7.568, 1.701, 6.753], [6.24, 1.299, 2.617], [10.878, 2.553, 5.513], [5.239, 4.929, 7.24], [4.772, 1.501, 6.67], [14.263, 9.998, 2.657], [12.997, 5.437, 11.603], [12.98, 2.173, 11.153], [3.342, 1.598, 9.652], [13.619, 12.575, 5.797], [0.376, 0.818, 15.011], [3.939, 6.832, 1.452], [6.831, 2.114, 10.149], [10.435, 4.967, 12.552], [4.774, 13.868, 6.138], [4.324, 13.91, 9.925], [12.831, 0.552, 7.357], [6.434, 4.888, 10.366], [2.798, 3.875, 3.769], [3.926, 10.617, 6.686], [3.276, 10.291, 1.104], [4.672, 11.024, 9.849], [0.842, 4.807, 9.45], [0.005, 7.144, 5.167], [9.567, 8.21, 10.73], [11.014, 7.913, 4.273], [4.335, 7.745, 7.372], [6.686, 8.054, 11.043], [7.973, 8.078, 7.06], [9.376, 13.329, 7.074], [14.56, 1.066, 5.211], [13.718, 11.514, 10.836], [7.63, 6.994, 2.082], [13.836, 14.562, 11.215], [1.782, 4.392, 6.611], [1.402, 13.202, 3.223], [9.145, 13.372, 1.265], [1.063, 4.133, 13.265], [2.083, 13.45, 7.072], [13.1, 0.454, 2.392], [7.694, 3.934, 14.718], [4.137, 2.916, 0.414], [14.472, 4.247, 5.278], [11.133, 11.954, 4.679], [10.622, 0.368, 3.814], [8.323, 1.393, 0.75], [11.172, 5.831, 7.822], [11.374, 10.776, 13.582], [12.732, 7.278, 0.076], [11.077, 4.438, 1.958], [3.906, 10.335, 13.431], [0.275, 12.758, 14.434], [4.242, 4.484, 12.103], [6.37, 11.49, 13.892], [1.579, 1.017, 7.411], [1.483, 6.95, 13.114], [2.488, 6.882, 10.45], [11.925, 11.409, 2.025], [7.531, 11.302, 6.777], [5.389, 4.585, 4.421], [4.15, 7.502, 4.299], [4.08, 14.134, 0.234], [0.348, 9.875, 13.97], [2.416, 0.789, 3.453], [7.895, 10.594, 4.092], [0.482, 4.203, 0.867], [9.648, 2.254, 10.216], [0.334, 9.144, 7.689], [11.182, 1.599, 13.955], [1.652, 0.963, 11.877], [11.887, 14.363, 0.122], [1.18, 6.858, 1.277], [8.397, 5.211, 7.397], [5.257, 2.02, 13.093], [11.399, 9.994, 7.994], [7.535, 14.906, 4.675], [12.876, 8.173, 11.016], [0.901, 11.294, 9.44]]}}, "structure_relaxed_by_dft": {"cubic_cell_side_angstrom": 15.378, "positions_angstrom": {"Si": [[9.365, 8.722, 13.351], [10.222, 0.378, 12.238], [7.391, 9.211, 14.431], [13.738, 9.162, 4.683], [10.27, 6.793, 14.447], [12.717, 9.14, 13.608], [3.022, 1.022, 1.272], [9.132, 5.542, 0.709], [10.849, 8.17, 6.842], [2.548, 13.022, 1.152], [13.797, 10.521, 6.625]], "Te": [[8.584, 9.277, 1.306], [13.733, 2.687, 8.526], [3.154, 13.449, 12.362], [2.599, 10.437, 4.147], [6.636, 12.367, 2.475], [7.966, 14.854, 12.755], [8.609, 11.26, 10.428], [11.527, 13.948, 10.967], [6.174, 7.018, 14.176], [8.499, 14.028, 9.988], [9.399, 4.815, 4.417], [7.382, 1.927, 7.156], [6.646, 1.439, 2.973], [11.036, 3.085, 5.854], [5.382, 5.192, 7.38], [4.726, 1.625, 6.329], [14.449, 10.312, 2.569], [13.033, 5.672, 12.025], [13.099, 2.27, 11.232], [3.898, 1.334, 9.178], [14.003, 12.877, 5.637], [0.773, 0.889, 0.048], [3.535, 7.134, 1.559], [7.161, 1.904, 9.958], [10.424, 4.924, 12.731], [4.76, 13.929, 6.207], [4.942, 13.396, 9.994], [13.475, 15.294, 7.588], [6.49, 4.7, 10.61], [2.876, 4.095, 3.291], [4.703, 11.072, 5.837], [3.062, 10.528, 1.063], [5.838, 10.888, 9.64], [0.816, 4.718, 9.292], [0.371, 7.648, 5.106], [8.873, 8.079, 10.935], [11.579, 7.926, 4.414], [4.261, 7.613, 7.913], [6.091, 7.725, 11.457], [8.298, 8.248, 6.949], [9.892, 13.801, 7.079], [14.812, 1.285, 5.546], [14.386, 11.788, 11.654], [7.47, 6.88, 2.141], [14.079, 15.018, 11.752], [1.6, 4.387, 6.675], [1.751, 13.539, 3.439], [9.539, 13.579, 1.092], [0.934, 4.008, 13.4], [2.117, 13.437, 7.208], [13.353, 0.696, 3.174], [7.71, 3.759, 14.919], [4.016, 3.265, 0.732], [14.65, 5.089, 5.365], [11.365, 12.438, 4.589], [10.923, 0.685, 4.5], [8.551, 1.394, 0.769], [11.342, 6.08, 8.162], [10.781, 10.802, 13.625], [12.464, 7.487, 0.113], [10.966, 4.514, 2.06], [3.644, 10.4, 13.552], [0.807, 13.578, 14.736], [4.046, 4.388, 12.038], [6.211, 11.355, 13.79], [1.379, 0.465, 8.381], [0.741, 6.641, 12.622], [2.536, 6.882, 10.252], [11.971, 11.612, 1.893], [8.067, 11.749, 6.806], [5.272, 4.899, 4.473], [4.071, 7.816, 4.198], [4.567, 14.492, 0.612], [14.972, 10.225, 13.897], [2.361, 1.101, 3.691], [8.492, 11.004, 4.153], [0.132, 4.406, 0.768], [10.214, 2.133, 10.352], [0.434, 9.587, 7.884], [11.314, 1.454, 14.26], [2.719, 0.822, 11.933], [12.041, 14.418, 0.246], [0.775, 7.02, 1.132], [8.597, 5.476, 7.561], [4.866, 2.027, 13.39], [11.669, 10.28, 7.959], [7.383, 14.494, 4.168], [12.447, 8.24, 11.236], [1.015, 11.631, 9.736]]}}, "run_times": ["melt and quench on a learned NEP in LAMMPS, and an anneal on PET-MAD-S 1.6, 6 runs (100 atoms): 1,005 to 1,148 s each on 4 vCPUs (AMD EPYC).", "r²SCAN+rVV10 relaxation in VASP, 6 runs (100 atoms): 1,029 to 2,145 s each on 16 vCPUs (AMD EPYC, Intel Xeon).", "a step, with no result, 4 runs: 82 to 144 s each on 16 vCPUs (AMD EPYC, Intel Xeon).", "r²SCAN+rVV10 elastic constants in VASP, 6 runs (100 atoms): 1,068 to 2,485 s each on 16 vCPUs (AMD EPYC, Intel Xeon).", "HSE06 levels in VASP, 4 runs (100 atoms): 178 to 232 s each on 16 vCPUs (AMD EPYC, Intel Xeon).", "r²SCAN optical spectrum in VASP, 4 runs (100 atoms): 479 to 657 s each on 16 vCPUs (AMD EPYC, Intel Xeon)."]}